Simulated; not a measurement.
{"formula": "Ba8Y4Cu12O27", "space_group": "C2/m", "property": "magnetic ground state among collinear orders", "method": {"name": "r²SCAN", "program": "dft", "known_error": "On oxides and halides that come out as metals without a U in our tests, it told rightly whether a magnet has a net moment or is an antiferromagnet in 25 of 44, and gave moments to 32 of 38 that have no magnetic order. Its competing phases and elements may have used any of our builds. Put on one zero, their energies agreed within 0.13 meV per atom in nine of ten, but about one magnetic run in fifty ended in another state."}, "notes": ["The moments are spins alone, and a site's is that within a sphere whose radius is about 0.4 of its atom's shortest bond.", "A label such as Cu1 counts that element's sites, in the structure's order.", "r²SCAN binds monovalent Cu in oxides too weakly against divalent Cu and the metal, by about 0.1 eV for each Cu atom in our test against measurement. So it makes Cu₂O unstable against CuO and Cu, though the real one is stable.", "Without a U, r²SCAN can turn an insulating oxide or halide with moments into a metal.", "r²SCAN can give a metal moments that are too large, or that the real one lacks, and can choose the wrong order."], "caution": "Some of these results are doubtful; see the notes after them.", "structure": {"cell": {"a": 15.28, "b": 7.767, "c": 12.322, "beta": 108.05}, "sites": [["Ba", "4i", 0.079, 0, 0.3172], ["Ba", "4i", 0.1706, 0, 0.6823], ["Ba", "4i", 0.323, 0, 0.3101], ["Ba", "4i", 0.4177, 0, 0.6892], ["Y", "2a", 0, 0, 0], ["Y", "2b", 0, 0.5, 0], ["Y", "4i", 0.2496, 0, 0.9981], ["Cu", "4f", 0.25, 0.25, 0.5], ["Cu", "4h", 0, 0.2407, 0.5], ["Cu", "8j", 0.0897, 0.2507, 0.8588], ["Cu", "8j", 0.1604, 0.2498, 0.1417], ["O", "2c", 0, 0, 0.5], ["O", "4i", 0.0936, 0, 0.8755], ["O", "4i", 0.1553, 0, 0.1207], ["O", "4i", 0.2506, 0, 0.5007], ["O", "4i", 0.3443, 0, 0.8764], ["O", "4i", 0.4046, 0, 0.1195], ["O", "8j", 0.0302, 0.25, 0.1213], ["O", "8j", 0.0382, 0.2685, 0.6524], ["O", "8j", 0.2103, 0.2494, 0.3414], ["O", "8j", 0.2196, 0.2498, 0.8787]], "relaxed_in": "r²SCAN", "starting_structure": "a calculated one from the Materials Project"}, "values": {"magnetic_order": "ferrimagnetic", "kind_of_order_is_decided_in_this_method": true, "net_moment_μB_per_formula_unit": 0.16, "magnetisation_T": 0.003, "site_moments_μB": {"Cu1": [0.03, 0.01], "Cu2": [0.07, -0.07], "Cu3": [0.44, -0.44], "Cu4": [0.45, -0.45]}, "spin_polarisation_at_fermi_level_percent": -4, "list_of_orders": [{"order": "the ground state's order (spins opposed in all of the Cu3–Cu4 pairs at 3.33 Å, all at 3.82 Å, all of the Cu3–Cu3 pairs at 3.87 Å, all of the Cu4–Cu4 pairs at 3.88 Å and none at 8.40 Å)", "energy_meV_per_magnetic_atom": -37}, {"order": "spins opposed in all of the Cu3–Cu4 pairs at 3.33 Å, half at 3.82 Å, all of the Cu3–Cu3 pairs at 3.87 Å, all of the Cu4–Cu4 pairs at 3.88 Å and all at 8.40 Å", "energy_meV_per_magnetic_atom": -15.3}, {"order": "spins opposed in all of the Cu3–Cu4 pairs at 3.33 Å, half at 3.82 Å, all of the Cu3–Cu3 pairs at 3.87 Å, all of the Cu4–Cu4 pairs at 3.88 Å and none at 8.40 Å", "energy_meV_per_magnetic_atom": -14.9}, {"order": "no moments", "energy_meV_per_magnetic_atom": 0}]}, "ground_state": {"method": "r²SCAN", "program": "dft", "energy_above_hull_meV_per_atom": 9}, "notes_on_the_results": {"notes": ["By their coarse meshes of k-points, the list's energies can be several meV off.", "The polarisation is averaged over about 0.1 eV, and is negative since it favours the minority spin.", "Spins are opposed in all of the Cu3–Cu4 pairs at 3.31 Å and in all at 3.82 Å. The pairs that O bridges at over 140° are Cu–O–Cu at 3.82 Å (166°) and 3.88 Å (165 to 169°), all opposed.", "This is the lowest state found from 16 collinear starts. The list's distances and energies, per magnetic atom, are from rougher runs with fewer k-points, on the structure relaxed from parallel spins. With the two compared states relaxed and with the full k-points, this state lies 41 meV per magnetic atom below the state without moments. The list leaves out further states, from −11.9 up. The atoms that count as magnetic here are 2/3 of the Cu."]}}